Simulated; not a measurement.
{"material": "amorphous In₅₄Zn₃₄Si₆Sn₆ oxide", "nominal_atomic_percent": {"In": 22.59, "O": 58.16, "Si": 2.51, "Sn": 2.51, "Zn": 14.23}, "how_its_cells_were_made": "The learned potential PET-MAD-S 1.6 cooled 6 melts of about 99 atoms (starting temperature 2900 to 3300 K) at 63 to 200 K/ps, with its pressure corrected to DFT's, to 45% of their starting temperature, and then to 300 K in a few ps. VASP, in r²SCAN+rVV10 without spin, then relaxed each glass's atoms and volume at 0 K. Springs kept the hot anions from pairing. So fast a quench leaves more disorder than a real glass has, and the composition may really crystallise or unmix.", "cell": "Number 4 of 6. One cell's values scatter about the glass's.", "atoms_in_the_cell": {"In": 22, "O": 57, "Si": 3, "Sn": 2, "Zn": 14}, "structure": {"method": "A learned potential's quench, last relaxed in r²SCAN+rVV10 by our DFT code.", "cubic_cell_side_angstrom": 10.866, "positions_angstrom": {"In": [[4.91, 1.01, 10.54], [4.69, 0.69, 7.45], [7.67, 4.09, 2.99], [3.51, 0.59, 4.4], [7.52, 2.22, 8.21], [5.37, 6.28, 3.01], [1.86, 5.26, 7.69], [1.99, 9.7, 7.16], [2.1, 9.53, 0.24], [9.49, 10.37, 6.51], [1.0, 1.83, 6.46], [0.53, 9.78, 3.57], [10.07, 7.74, 8.43], [9.81, 1.68, 3.63], [7.52, 5.79, 8.1], [10.18, 0.07, 9.72], [10.49, 4.23, 1.46], [7.79, 6.89, 0.58], [4.68, 3.99, 8.43], [2.06, 2.83, 9.92], [6.34, 9.29, 4.47], [5.22, 8.86, 1.13]], "O": [[1.04, 3.21, 7.99], [8.34, 4.97, 1.09], [3.82, 2.04, 9.08], [9.81, 10.75, 2.65], [0.31, 3.67, 10.52], [5.87, 8.69, 9.91], [8.94, 8.08, 1.71], [3.1, 7.73, 10.45], [2.41, 6.91, 4.37], [10.52, 3.08, 5.13], [5.8, 6.87, 1.07], [6.23, 0.58, 8.95], [0.46, 6.17, 8.89], [2.12, 3.17, 4.9], [2.82, 0.75, 6.39], [4.71, 2.22, 3.99], [8.94, 2.7, 1.97], [8.16, 1.08, 6.6], [0.45, 0.29, 7.89], [3.0, 4.76, 9.59], [0.05, 0.38, 5.11], [8.33, 9.24, 5.15], [1.28, 0.76, 0.21], [3.95, 10.39, 0.62], [3.72, 9.83, 8.32], [3.61, 4.57, 6.8], [6.56, 4.1, 9.31], [2.92, 7.32, 7.44], [0.28, 9.04, 10.09], [5.49, 6.43, 7.99], [0.64, 2.41, 2.31], [8.72, 5.28, 4.35], [8.67, 4.03, 7.64], [8.39, 10.61, 0.08], [8.96, 9.6, 8.4], [4.11, 8.13, 2.85], [3.1, 2.35, 1.1], [0.74, 5.3, 5.89], [5.79, 4.37, 2.11], [8.76, 6.86, 6.75], [6.98, 7.38, 3.81], [6.23, 2.14, 0.77], [2.49, 9.49, 4.73], [4.66, 8.16, 5.35], [5.39, 0.04, 5.45], [10.59, 7.76, 4.1], [6.41, 9.98, 2.47], [5.7, 2.55, 6.99], [5.08, 5.27, 4.73], [2.2, 0.4, 2.78], [7.92, 2.64, 4.45], [8.47, 6.89, 9.54], [0.53, 6.19, 1.01], [1.26, 8.67, 1.96], [0.28, 8.62, 6.76], [0.59, 4.88, 3.3], [9.1, 1.98, 9.6]], "Si": [[0.85, 4.17, 4.71], [1.78, 1.5, 1.65], [3.4, 8.18, 4.31]], "Sn": [[8.73, 7.25, 4.76], [4.31, 7.92, 8.84]], "Zn": [[8.2, 1.62, 0.54], [8.85, 3.93, 5.75], [7.33, 9.83, 9.4], [4.78, 2.71, 2.16], [10.58, 8.0, 0.83], [4.47, 6.35, 6.24], [8.28, 9.89, 1.93], [1.78, 6.18, 10.41], [6.59, 1.64, 5.34], [0.87, 7.19, 5.62], [10.15, 3.65, 8.91], [4.02, 3.72, 5.06], [1.09, 6.75, 2.82], [6.64, 4.09, 0.33]]}}, "density": {"method": "The volume that VASP's r²SCAN+rVV10 gave after the learned potential's quench.", "known_error": "It was 4% from the measured density (root mean square) in 45 oxide glasses and dense films.", "g_per_cm3": 6.05}, "thermal_conductivity": {"method": "Calculated by the harmonic theory of Allen and Feldman, in r²SCAN+rVV10 without spin, by our plane-wave PAW DFT code. That relaxed the cell's atoms again at its volume, to 0.003 eV/Å, and found its force constants by perturbation theory, at 500 eV and Γ. They were interpolated to 4×4×4 wavevectors, with the long-ranged forces of the Born charges. A mode's diffusivity sums its couplings to the others by the heat flux, and we gave that sum's delta function a Gaussian's standard deviation of 1 meV, which is four spacings of the lower half of the modes. The modes have Bose–Einstein statistics, and the structure is frozen at every temperature. Anharmonicity, the long free paths of sound waves, any electrons' heat and a film's interfaces are left out.", "known_error": "It usually reads low, and it failed its check on films. For about 55 bulk oxide glasses at room temperature, it gave a median 0.8 of the measured value, and 0.65 to 1.1 for eight in ten. About a quarter of those were measured as diffusivities, which we multiplied by our own heat capacities. For 19 oxide and nitride films the median was 0.8 too, but that range was 0.5 to 1.6, and it predicted the changes between one laboratory's films no better than assuming none. In–Zn and In–Ga–Zn oxides read 0.45 to 0.75, and no oxide of Hf or Zr could be checked. Other temperatures are nearly unchecked, and the cold values can be much lower still, as Si₃N₄'s was at 100 K.", "at_300_k_w_per_m_k": 0.7, "along_x_y_and_z_at_300_k_w_per_m_k": [0.71, 0.72, 0.671], "by_temperature_w_per_m_k": {"100 K": 0.406, "150 K": 0.526, "200 K": 0.607, "250 K": 0.663, "300 K": 0.7, "400 K": 0.746, "500 K": 0.77, "600 K": 0.784}}, "dielectric_response": {"method": "Perturbation theory in r²SCAN+rVV10 by our DFT code, on a shifted 2×2×2 mesh, with the ions' part from the harmonic modes at Γ. One soft mode can dominate that part in a cell.", "known_error": "These weren't themselves checked against measurements. In 356 oxide cells both constants were a median 2% above those of a method in VASP, whose static constant erred by about 25% against measured oxides. That one was 1.6 to 1.8 times too high for five of nine films with much La or Zr, and only 0.4 to 0.6 of the four highest measured constants, those of Nb₂O₅, SrTa₂O₆, LaLuO₃ and a bismuth borate.", "electronic_dielectric_constant": 4.19, "static_dielectric_constant": 12.8, "mean_born_charges_e": {"In": 3.2, "O": -2.06, "Si": 3.22, "Sn": 3.81, "Zn": 2.12}}, "notes_on_the_results": {"remarks": ["1 of the 6 melts showed Bragg peaks at first, and ended amorphous only when cooled again, faster."]}, "run_times": ["r²SCAN+rVV10 relaxation, perturbation theory with a field and Allen–Feldman sums in our DFT code (98 atoms): 583 s on 16 vCPUs (AMD EPYC)."]}